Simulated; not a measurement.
{"material": "amorphous Hf₅₆Sc₄₄ oxide", "nominal_atomic_percent": {"Hf": 20.14, "O": 64.03, "Sc": 15.83}, "how_its_cells_were_made": "The learned potential PET-MAD-S 1.6 cooled 6 melts of about 101 atoms (starting temperature 3900 to 4500 K) at 86 to 300 K/ps, with its pressure corrected to DFT's, to 45% of their starting temperature, and then to 300 K in a few ps. VASP, in r²SCAN+rVV10 without spin, then relaxed each glass's atoms and volume at 0 K. Springs kept the hot anions from pairing. So fast a quench leaves more disorder than a real glass has, and the composition may really crystallise or unmix.", "cells": 6, "density": {"method": "The volume that VASP's r²SCAN+rVV10 gave after the learned potential's quench.", "known_error": "It was 4% from the measured density (root mean square) in 45 oxide glasses and dense films.", "g_per_cm3": 7.28}, "thermal_conductivity": {"method": "Calculated by the harmonic theory of Allen and Feldman, in r²SCAN+rVV10 without spin, by our plane-wave PAW DFT code. That relaxed each cell's atoms again at its volume, to 0.003 eV/Å, and found its force constants by perturbation theory, at 500 eV and Γ. They were interpolated to 4×4×4 wavevectors, with the long-ranged forces of the Born charges. A mode's diffusivity sums its couplings to the others by the heat flux, and we gave that sum's delta function a Gaussian's standard deviation of 1.1 to 1.2 meV, which is four spacings of the lower half of the modes. The modes have Bose–Einstein statistics, and the structure is frozen at every temperature. Anharmonicity, the long free paths of sound waves, any electrons' heat and a film's interfaces are left out.", "known_error": "It usually reads low, and it failed its check on films. For about 55 bulk oxide glasses at room temperature, it gave a median 0.8 of the measured value, and 0.65 to 1.1 for eight in ten. About a quarter of those were measured as diffusivities, which we multiplied by our own heat capacities. For 19 oxide and nitride films the median was 0.8 too, but that range was 0.5 to 1.6, and it predicted the changes between one laboratory's films no better than assuming none. In–Zn and In–Ga–Zn oxides read 0.45 to 0.75, and no oxide of Hf or Zr could be checked. Other temperatures are nearly unchecked, and the cold values can be much lower still, as Si₃N₄'s was at 100 K.", "numerical_tests": "In tests on three to fourteen oxide cells each, other k-points, a higher cutoff or HSE06 moved the value at 300 K by under 2%. Twice the atoms moved Al₂O₃'s by 2%, and SiO₂'s by −1 ± 8%. VASP's force constants, with our own sum, agreed within 3% in two cells.", "at_300_k_w_per_m_k": 0.914, "its_standard_error_over_the_cells": 0.01, "by_cell_at_300_k_w_per_m_k": {"1": 0.886, "2": 0.959, "3": 0.934, "4": 0.91, "5": 0.869, "6": 0.922}, "thermal_diffusivity_at_300_k_mm2_per_s": 0.354, "by_temperature_w_per_m_k": {"100 K": 0.423, "150 K": 0.608, "200 K": 0.746, "250 K": 0.844, "300 K": 0.914, "400 K": 0.998, "500 K": 1.04, "600 K": 1.07}}, "minimum_thermal_conductivity": {"method": "Cahill and Pohl's formula, for comparison, with the speeds of sound from Voigt's averages of VASP's r²SCAN+rVV10 elastic constants. For those a learned potential proposed how the ions follow a strain.", "known_error": "For about 75 oxides and nitrides, the value at 300 K was a median 1.0 times the measured one, and 0.7 to 1.6 for eight in ten. Such cells' Young's moduli average about a fifth under the measured ones, so the speeds are probably a tenth low.", "longitudinal_and_transverse_speeds_km_per_s": [5.39, 2.8], "at_300_k_w_per_m_k": 1.0, "at_high_temperature_w_per_m_k": 1.2}, "thermodynamics": {"method": "Our harmonic sums over the same r²SCAN+rVV10 modes of our DFT code, at constant volume.", "known_error": "They weren't checked against measurements. They leave out anharmonicity, expansion, the glass transition and the configurational entropy.", "heat_capacity_j_per_g_k": {"100 K": 0.138, "150 K": 0.215, "200 K": 0.277, "250 K": 0.322, "300 K": 0.355, "400 K": 0.396, "500 K": 0.419, "600 K": 0.433}, "vibrational_entropy_at_300_k_j_per_k_and_mole_of_atoms": 19.2, "zero_point_energy_mev_per_atom": 68.1}, "vibrations": {"method": "Our sums over the same harmonic r²SCAN+rVV10 modes and Allen–Feldman diffusivities of our DFT code, with the cells pooled. A participation ratio is 1 where all atoms share a mode's energy equally.", "known_error": "They weren't checked against measurements. In four cells of various glasses, VASP's wavenumbers agreed within about 5 cm⁻¹ (root mean square). So small a cell describes the lowest band poorly, and overstates a localised mode's participation ratio.", "columns": ["per cent of the modes", "their mean diffusivity in mm²/s", "per cent of the conductivity at 300 K", "their mean participation ratio at Γ", "per cent of the infrared intensity at Γ, by the Born charges of every cell"], "by_wavenumber_per_cm": {"0 to 50": [1.3, 1.052, 5.2, 0.16, 0.1], "50 to 100": [6.7, 0.533, 13.1, 0.21, 0.8], "100 to 150": [9.0, 0.388, 12.7, 0.23, 1.4], "150 to 200": [8.2, 0.342, 9.9, 0.33, 3.1], "200 to 250": [8.1, 0.338, 9.2, 0.37, 6.2], "250 to 300": [7.9, 0.335, 8.5, 0.39, 10.6], "300 to 350": [8.3, 0.339, 8.6, 0.41, 14.4], "350 to 400": [8.1, 0.329, 7.7, 0.4, 18.1], "400 to 450": [7.8, 0.322, 6.7, 0.38, 14.5], "450 to 500": [7.6, 0.307, 5.7, 0.37, 11.0], "500 to 550": [7.2, 0.276, 4.5, 0.33, 7.0], "550 to 600": [5.7, 0.263, 3.1, 0.31, 5.9], "600 to 650": [4.3, 0.256, 2.0, 0.28, 2.6], "650 to 700": [3.7, 0.243, 1.5, 0.28, 1.8], "700 to 750": [3.3, 0.221, 1.1, 0.21, 1.1], "750 to 800": [2.1, 0.152, 0.4, 0.13, 1.0], "800 to 850": [0.9, 0.074, 0.1, 0.05, 0.6]}}, "dielectric_response": {"method": "Perturbation theory in r²SCAN+rVV10 by our DFT code, on a shifted 2×2×2 mesh, with the ions' part from the harmonic modes at Γ. One soft mode can dominate that part in a cell, so these are medians over every cell.", "known_error": "These weren't themselves checked against measurements. In 356 oxide cells both constants were a median 2% above those of a method in VASP, whose static constant erred by about 25% against measured oxides. That one was 1.6 to 1.8 times too high for five of nine films with much La or Zr, and only 0.4 to 0.6 of the four highest measured constants, those of Nb₂O₅, SrTa₂O₆, LaLuO₃ and a bismuth borate.", "electronic_dielectric_constant": 4.37, "static_dielectric_constant": 19.9, "mean_born_charges_e": {"Hf": 4.92, "O": -2.49, "Sc": 3.81}}, "notes_on_the_results": {"remarks": ["2 of the 6 melts showed Bragg peaks at first, and ended amorphous only when cooled again, faster."]}, "run_times": ["r²SCAN+rVV10 relaxation, perturbation theory with a field and Allen–Feldman sums in our DFT code, 6 runs (100 to 103 atoms): 717 to 921 s each on 16 vCPUs (AMD EPYC)."]}